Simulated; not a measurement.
{"material": "amorphous B₀.₆Nd₀.₄O₁.₅ on GaN", "family": "amorphous insulators on GaN and silicon carbide", "design": {"channel": "GaN", "host": "B", "guest": "Nd", "share": 0.4, "nitrogen": 0}, "what": "one periodic stack of amorphous B₀.₆Nd₀.₄O₁.₅ and GaN(0001), with two interfaces", "formula": "Ga120Nd19B29H18N120O81", "method": "Quenched from the melt with the learned potential PET-MAD, and partly relaxed in r²SCAN (our DFT code) with the channel's inner planes held. The barriers use this stack's line-up, HSE06 edges for the channel, and dielectric-dependent PBE0 edges for the vibrating glass. The channel is two mirrored halves, whose backs are capped with hydrogen and face each other across a gap.", "check_against_measurements": {"summary": "Barriers for holes were compared with 18 photoemission values from three groups, mostly of simple oxides on GaN. A change of insulator within one group's values was 0.63 eV off, against 1.03 eV for predicting no change, but among the metal oxides alone it was hardly better than predicting no change. Barriers for electrons failed the same check (1.6 eV off, no better than no change), and oxynitrides, the interface's own dipole and the other properties are unchecked.", "properties": {"barrier for holes": {"bar": "missed, with an error in a change of 0.63 eV, where 0.5 was allowed and predicting no change gives 1.03", "least_change_taken_as_resolved": "0.65 eV"}}, "failed": {"barrier for electrons": "an error in a change of 1.63 eV, against a bar of 0.50 and 1.60 for predicting no change"}}, "known_limit": "Against 12 measured cases on GaN and SiC, ten of this method's conduction edges were within about 0.8 eV, as often high as low. MgO's was about 3 eV too low, and that of an oxide of Al and Ti 1.5 eV too high. So a change in the barrier for electrons between insulators was no better than predicting none. Where our DFT code holds a lanthanide's 4f shell in the core, it uses pslibrary's PAW files with an added f projector. That projector was set by agreement with VASP, so a repeat in VASP isn't wholly independent.", "caveats": ["The learned potential treated Nd as La. DFT has Nd with its 4f shell in the core, so the edges leave out any 4f levels.", "By our own rule, a cell is partly crystallised if its cations' strongest Bragg peak is over half a perfect crystal's. Glassy ones have 0.15 to 0.4 of it, and some lie between.", "The hybrid's gaps of these glasses can miss those of real films by about 2 eV either way. Silica's is 9.9 eV against a measured 8.9 (Afanas'ev and Stesmans, 2000), and MgO's barriers on GaN are 2.3 eV for holes and 0.1 for electrons, against a measured 1.2 and 2.8 (Supardan and colleagues, 2019)."], "quench_ps": 13.8, "partly_crystallised": false, "strongest_bragg_peak_of_the_cations": 0.142, "barriers_ev": {"electrons": 3.165, "holes": 0.814}, "r2scan_gap_at_one_k_point_ev": 1.815, "largest_force_left_ev_angstrom": 0.243, "structure_from_learned_potential": {"lattice_angstrom": [[9.567, 5.524, 0.0], [-9.567, 5.524, 0.0], [0.0, 0.0, 46.632]], "sites_fractional": [["Ga", 0.991, 0.4979, 0.6012], ["Ga", 0.1623, 0.8361, 0.6009], ["Ga", 0.9956, 0.9961, 0.6015], ["Ga", 0.161, 0.3325, 0.5998], ["Ga", 0.3323, 0.6655, 0.5994], ["Ga", 0.3286, 0.1645, 0.601], ["Ga", 0.495, 0.4987, 0.6016], ["Ga", 0.6678, 0.8415, 0.6035], ["Ga", 0.4907, 0.9883, 0.6031], ["Ga", 0.6669, 0.3313, 0.6021], ["Ga", 0.8281, 0.6653, 0.603], ["Ga", 0.8289, 0.1627, 0.5976], ["N", 0.1612, 0.666, 0.5888], ["N", 0.3316, 0.0015, 0.5882], ["N", 0.163, 0.1647, 0.5881], ["N", 0.33, 0.4976, 0.5869], ["N", 0.5, 0.8309, 0.5871], ["N", 0.498, 0.3315, 0.5893], ["N", 0.6613, 0.6681, 0.5904], ["N", 0.8335, 0.997, 0.5864], ["N", 0.6564, 0.1592, 0.5881], ["N", 0.8279, 0.5007, 0.5875], ["N", 0.9926, 0.8284, 0.5872], ["N", 0.997, 0.3345, 0.5873], ["Ga", 0.1656, 0.6666, 0.5462], ["Ga", 0.3338, 0.0003, 0.546], ["Ga", 0.1658, 0.1657, 0.5458], ["Ga", 0.3335, 0.5, 0.5453], ["Ga", 0.5012, 0.8339, 0.5458], ["Ga", 0.5003, 0.3332, 0.5463], ["Ga", 0.6664, 0.6677, 0.547], ["Ga", 0.8333, 0.9984, 0.5453], ["Ga", 0.6641, 0.1652, 0.5461], ["Ga", 0.8327, 0.5007, 0.5459], ["Ga", 0.9985, 0.8322, 0.5459], ["Ga", 0.0, 0.334, 0.5453], ["N", 0.0, 0.5, 0.5323], ["N", 0.1667, 0.8333, 0.5323], ["N", 0.0, 0.0, 0.5323], ["N", 0.1667, 0.3333, 0.5323], ["N", 0.3333, 0.6667, 0.5323], ["N", 0.3333, 0.1667, 0.5323], ["N", 0.5, 0.5, 0.5323], ["N", 0.6667, 0.8333, 0.5323], ["N", 0.5, 0.0, 0.5323], ["N", 0.6667, 0.3333, 0.5323], ["N", 0.8333, 0.6667, 0.5323], ["N", 0.8333, 0.1667, 0.5323], ["Ga", 0.0, 0.5, 0.4903], ["Ga", 0.1667, 0.8333, 0.4903], ["Ga", 0.0, 0.0, 0.4903], ["Ga", 0.1667, 0.3333, 0.4903], ["Ga", 0.3333, 0.6667, 0.4903], ["Ga", 0.3333, 0.1667, 0.4903], ["Ga", 0.5, 0.5, 0.4903], ["Ga", 0.6667, 0.8333, 0.4903], ["Ga", 0.5, 0.0, 0.4903], ["Ga", 0.6667, 0.3333, 0.4903], ["Ga", 0.8333, 0.6667, 0.4903], ["Ga", 0.8333, 0.1667, 0.4903], ["N", 0.1667, 0.6667, 0.4766], ["N", 0.3333, 1.0, 0.4766], ["N", 0.1667, 0.1667, 0.4766], ["N", 0.3333, 0.5, 0.4766], ["N", 0.5, 0.8333, 0.4766], ["N", 0.5, 0.3333, 0.4766], ["N", 0.6667, 0.6667, 0.4766], ["N", 0.8333, 1.0, 0.4766], ["N", 0.6667, 0.1667, 0.4766], ["N", 0.8333, 0.5, 0.4766], ["N", 0.0, 0.8333, 0.4766], ["N", 1.0, 0.3333, 0.4766], ["Ga", 0.1667, 0.6667, 0.4346], ["Ga", 0.3333, 1.0, 0.4346], ["Ga", 0.1667, 0.1667, 0.4346], ["Ga", 0.3333, 0.5, 0.4346], ["Ga", 0.5, 0.8333, 0.4346], ["Ga", 0.5, 0.3333, 0.4346], ["Ga", 0.6667, 0.6667, 0.4346], ["Ga", 0.8333, 1.0, 0.4346], ["Ga", 0.6667, 0.1667, 0.4346], ["Ga", 0.8333, 0.5, 0.4346], ["Ga", 0.0, 0.8333, 0.4346], ["Ga", 1.0, 0.3333, 0.4346], ["N", 0.0, 0.5, 0.4209], ["N", 0.1667, 0.8333, 0.4209], ["N", 0.0, 0.0, 0.4209], ["N", 0.1667, 0.3333, 0.4209], ["N", 0.3333, 0.6667, 0.4209], ["N", 0.3333, 0.1667, 0.4209], ["N", 0.5, 0.5, 0.4209], ["N", 0.6667, 0.8333, 0.4209], ["N", 0.5, 0.0, 0.4209], ["N", 0.6667, 0.3333, 0.4209], ["N", 0.8333, 0.6667, 0.4209], ["N", 0.8333, 0.1667, 0.4209], ["Ga", 0.0, 0.5, 0.3789], ["Ga", 0.1667, 0.8333, 0.3789], ["Ga", 0.0, 0.0, 0.3789], ["Ga", 0.1667, 0.3333, 0.3789], ["Ga", 0.3333, 0.6667, 0.3789], ["Ga", 0.3333, 0.1667, 0.3789], ["Ga", 0.5, 0.5, 0.3789], ["Ga", 0.6667, 0.8333, 0.3789], ["Ga", 0.5, 0.0, 0.3789], ["Ga", 0.6667, 0.3333, 0.3789], ["Ga", 0.8333, 0.6667, 0.3789], ["Ga", 0.8333, 0.1667, 0.3789], ["N", 0.1667, 0.6667, 0.3652], ["N", 0.3333, 1.0, 0.3652], ["N", 0.1667, 0.1667, 0.3652], ["N", 0.3333, 0.5, 0.3652], ["N", 0.5, 0.8333, 0.3652], ["N", 0.5, 0.3333, 0.3652], ["N", 0.6667, 0.6667, 0.3652], ["N", 0.8333, 1.0, 0.3652], ["N", 0.6667, 0.1667, 0.3652], ["N", 0.8333, 0.5, 0.3652], ["N", 0.0, 0.8333, 0.3652], ["N", 1.0, 0.3333, 0.3652], ["H", 0.3333, 1.0, 0.3433], ["H", 0.1667, 0.1667, 0.3433], ["H", 0.3333, 0.5, 0.3433], ["H", 0.5, 0.8333, 0.3433], ["H", 0.6667, 0.6667, 0.3433], ["H", 0.6667, 0.1667, 0.3433], ["H", 0.8333, 0.5, 0.3433], ["H", 0.0, 0.8333, 0.3433], ["H", 1.0, 0.3333, 0.3433], ["Ga", 0.9923, 0.4942, 0.0009], ["Ga", 0.1662, 0.827, 0.9998], ["Ga", 0.9894, 0.9857, 0.0003], ["Ga", 0.1561, 0.3214, 0.0012], ["Ga", 0.3253, 0.6602, 0.0004], ["Ga", 0.3247, 0.1672, 0.9995], ["Ga", 0.4993, 0.5057, 0.9978], ["Ga", 0.6595, 0.8314, 0.0016], ["Ga", 0.4945, 0.9996, 0.0021], ["Ga", 0.669, 0.3319, 0.0003], ["Ga", 0.8315, 0.664, 0.0007], ["Ga", 0.8272, 0.1605, 0.0025], ["N", 0.1595, 0.6592, 0.0141], ["N", 0.3282, 0.0015, 0.0128], ["N", 0.1561, 0.1555, 0.0142], ["N", 0.326, 0.4925, 0.0126], ["N", 0.4903, 0.8281, 0.0147], ["N", 0.4983, 0.3337, 0.011], ["N", 0.6646, 0.6675, 0.0138], ["N", 0.8292, 0.9946, 0.0149], ["N", 0.663, 0.1658, 0.0153], ["N", 0.8298, 0.4986, 0.0145], ["N", 0.0015, 0.8275, 0.014], ["N", 0.9942, 0.328, 0.0141], ["Ga", 0.1659, 0.6659, 0.0559], ["Ga", 0.3324, 0.0004, 0.0555], ["Ga", 0.1652, 0.1647, 0.0559], ["Ga", 0.333, 0.4993, 0.0552], ["Ga", 0.4988, 0.8324, 0.0562], ["Ga", 0.5001, 0.3339, 0.0547], ["Ga", 0.6664, 0.6667, 0.0557], ["Ga", 0.8333, 0.9991, 0.0564], ["Ga", 0.6664, 0.1671, 0.0566], ["Ga", 0.8331, 0.5001, 0.0561], ["Ga", 0.0006, 0.8326, 0.0558], ["Ga", 0.9996, 0.3329, 0.0561], ["N", 0.0, 0.5, 0.0694], ["N", 0.1667, 0.8333, 0.0694], ["N", 0.0, 0.0, 0.0694], ["N", 0.1667, 0.3333, 0.0694], ["N", 0.3333, 0.6667, 0.0694], ["N", 0.3333, 0.1667, 0.0694], ["N", 0.5, 0.5, 0.0694], ["N", 0.6667, 0.8333, 0.0694], ["N", 0.5, 0.0, 0.0694], ["N", 0.6667, 0.3333, 0.0694], ["N", 0.8333, 0.6667, 0.0694], ["N", 0.8333, 0.1667, 0.0694], ["Ga", 0.0, 0.5, 0.1114], ["Ga", 0.1667, 0.8333, 0.1114], ["Ga", 0.0, 0.0, 0.1114], ["Ga", 0.1667, 0.3333, 0.1114], ["Ga", 0.3333, 0.6667, 0.1114], ["Ga", 0.3333, 0.1667, 0.1114], ["Ga", 0.5, 0.5, 0.1114], ["Ga", 0.6667, 0.8333, 0.1114], ["Ga", 0.5, 0.0, 0.1114], ["Ga", 0.6667, 0.3333, 0.1114], ["Ga", 0.8333, 0.6667, 0.1114], ["Ga", 0.8333, 0.1667, 0.1114], ["N", 0.1667, 0.6667, 0.1251], ["N", 0.3333, 1.0, 0.1251], ["N", 0.1667, 0.1667, 0.1251], ["N", 0.3333, 0.5, 0.1251], ["N", 0.5, 0.8333, 0.1251], ["N", 0.5, 0.3333, 0.1251], ["N", 0.6667, 0.6667, 0.1251], ["N", 0.8333, 1.0, 0.1251], ["N", 0.6667, 0.1667, 0.1251], ["N", 0.8333, 0.5, 0.1251], ["N", 0.0, 0.8333, 0.1251], ["N", 1.0, 0.3333, 0.1251], ["Ga", 0.1667, 0.6667, 0.1671], ["Ga", 0.3333, 1.0, 0.1671], ["Ga", 0.1667, 0.1667, 0.1671], ["Ga", 0.3333, 0.5, 0.1671], ["Ga", 0.5, 0.8333, 0.1671], ["Ga", 0.5, 0.3333, 0.1671], ["Ga", 0.6667, 0.6667, 0.1671], ["Ga", 0.8333, 1.0, 0.1671], ["Ga", 0.6667, 0.1667, 0.1671], ["Ga", 0.8333, 0.5, 0.1671], ["Ga", 0.0, 0.8333, 0.1671], ["Ga", 1.0, 0.3333, 0.1671], ["N", 0.0, 0.5, 0.1808], ["N", 0.1667, 0.8333, 0.1808], ["N", 0.0, 0.0, 0.1808], ["N", 0.1667, 0.3333, 0.1808], ["N", 0.3333, 0.6667, 0.1808], ["N", 0.3333, 0.1667, 0.1808], ["N", 0.5, 0.5, 0.1808], ["N", 0.6667, 0.8333, 0.1808], ["N", 0.5, 0.0, 0.1808], ["N", 0.6667, 0.3333, 0.1808], ["N", 0.8333, 0.6667, 0.1808], ["N", 0.8333, 0.1667, 0.1808], ["Ga", 0.0, 0.5, 0.2228], ["Ga", 0.1667, 0.8333, 0.2228], ["Ga", 0.0, 0.0, 0.2228], ["Ga", 0.1667, 0.3333, 0.2228], ["Ga", 0.3333, 0.6667, 0.2228], ["Ga", 0.3333, 0.1667, 0.2228], ["Ga", 0.5, 0.5, 0.2228], ["Ga", 0.6667, 0.8333, 0.2228], ["Ga", 0.5, 0.0, 0.2228], ["Ga", 0.6667, 0.3333, 0.2228], ["Ga", 0.8333, 0.6667, 0.2228], ["Ga", 0.8333, 0.1667, 0.2228], ["N", 0.1667, 0.6667, 0.2365], ["N", 0.3333, 1.0, 0.2365], ["N", 0.1667, 0.1667, 0.2365], ["N", 0.3333, 0.5, 0.2365], ["N", 0.5, 0.8333, 0.2365], ["N", 0.5, 0.3333, 0.2365], ["N", 0.6667, 0.6667, 0.2365], ["N", 0.8333, 1.0, 0.2365], ["N", 0.6667, 0.1667, 0.2365], ["N", 0.8333, 0.5, 0.2365], ["N", 0.0, 0.8333, 0.2365], ["N", 1.0, 0.3333, 0.2365], ["H", 0.3333, 1.0, 0.2584], ["H", 0.1667, 0.1667, 0.2584], ["H", 0.3333, 0.5, 0.2584], ["H", 0.5, 0.8333, 0.2584], ["H", 0.6667, 0.6667, 0.2584], ["H", 0.6667, 0.1667, 0.2584], ["H", 0.8333, 0.5, 0.2584], ["H", 0.0, 0.8333, 0.2584], ["H", 1.0, 0.3333, 0.2584], ["O", 0.0101, 0.246, 0.833], ["O", 0.9919, 0.9656, 0.6407], ["B", 0.2943, 0.1378, 0.6717], ["O", 0.4108, 0.827, 0.7421], ["B", 0.2827, 0.7677, 0.9475], ["B", 0.8496, 0.7917, 0.9491], ["O", 0.5825, 0.7892, 0.858], ["O", 0.5917, 0.0924, 0.8363], ["O", 0.1146, 0.8739, 0.8742], ["O", 0.3304, 0.6675, 0.6387], ["B", 0.6399, 0.7455, 0.7374], ["B", 0.4957, 0.8352, 0.7632], ["O", 0.4178, 0.1466, 0.6808], ["B", 0.1888, 0.564, 0.8222], ["Nd", 0.2422, 0.8458, 0.798], ["O", 0.8443, 0.3144, 0.9229], ["B", 0.8231, 0.1386, 0.7558], ["Nd", 0.2474, 0.9785, 0.9146], ["O", 0.4682, 0.1628, 0.9052], ["B", 0.6693, 0.528, 0.8799], ["Nd", 0.7017, 0.9485, 0.813], ["Nd", 0.937, 0.9984, 0.7034], ["Nd", 0.2826, 0.8901, 0.7145], ["O", 0.6107, 0.8126, 0.7603], ["O", 0.3308, 0.8062, 0.9208], ["Nd", 0.905, 0.662, 0.7407], ["O", 0.9456, 0.8701, 0.7377], ["O", 0.1822, 0.0768, 0.6878], ["O", 0.2995, 0.3633, 0.7487], ["B", 0.7552, 0.0275, 0.6516], ["B", 0.8606, 0.6785, 0.6692], ["O", 0.7827, 0.1141, 0.9636], ["O", 0.9995, 0.2572, 0.8834], ["Nd", 0.8875, 0.042, 0.9227], ["O", 0.52, 0.1362, 0.7227], ["O", 0.2875, 0.3437, 0.9241], ["O", 0.7694, 0.0665, 0.6807], ["B", 0.5251, 0.1583, 0.8255], ["Nd", 0.5135, 0.7031, 0.9232], ["O", 0.6733, 0.797, 0.7105], ["O", 0.1533, 0.8754, 0.6388], ["B", 0.6472, 0.0012, 0.9618], ["O", 0.1258, 0.2705, 0.9618], ["B", 0.3154, 0.3393, 0.6431], ["O", 0.9643, 0.4529, 0.9618], ["O", 0.5198, 0.3499, 0.7118], ["O", 0.9315, 0.1273, 0.7463], ["O", 0.7876, 0.7758, 0.8042], ["O", 0.5686, 0.5673, 0.8037], ["O", 0.5534, 0.5309, 0.892], ["O", 0.8745, 0.3394, 0.8534], ["O", 0.685, 0.8924, 0.6423], ["O", 0.302, 0.209, 0.7928], ["O", 0.9565, 0.4629, 0.6408], ["Nd", 0.1457, 0.5021, 0.6764], ["Nd", 0.0704, 0.0788, 0.8587], ["B", 0.6386, 0.1886, 0.7408], ["O", 0.831, 0.1459, 0.6358], ["Nd", 0.1036, 0.2523, 0.7838], ["O", 0.3165, 0.5687, 0.8899], ["Nd", 0.4469, 0.5379, 0.846], ["O", 0.5902, 0.2932, 0.8166], ["B", 0.6812, 0.898, 0.8738], ["O", 0.0856, 0.5974, 0.7173], ["O", 0.7094, 0.3445, 0.9605], ["O", 0.4472, 0.4534, 0.6418], ["O", 0.3082, 0.2558, 0.8428], ["O", 0.1437, 0.4393, 0.7415], ["B", 0.2621, 0.4353, 0.7309], ["O", 0.1974, 0.3465, 0.6399], ["O", 0.5314, 0.0131, 0.963], ["B", 0.8349, 0.368, 0.9485], ["O", 0.3022, 0.1948, 0.9595], ["O", 0.304, 0.6637, 0.9604], ["O", 0.7002, 0.3334, 0.6405], ["O", 0.727, 0.6001, 0.8557], ["B", 0.9331, 0.869, 0.8079], ["O", 0.085, 0.5957, 0.8179], ["Nd", 0.5675, 0.5694, 0.6889], ["O", 0.2264, 0.4837, 0.8079], ["Nd", 0.5119, 0.3863, 0.7662], ["O", 0.0193, 0.822, 0.8164], ["O", 0.4337, 0.9232, 0.64], ["O", 0.6512, 0.9417, 0.8996], ["Nd", 0.6725, 0.2021, 0.8848], ["O", 0.7125, 0.4444, 0.893], ["O", 0.1142, 0.5865, 0.8838], ["B", 0.0682, 0.5106, 0.7398], ["O", 0.7156, 0.1236, 0.7381], ["O", 0.8179, 0.1636, 0.785], ["O", 0.9665, 0.0054, 0.8079], ["O", 0.0011, 0.2526, 0.69], ["O", 0.5093, 0.5413, 0.9594], ["O", 0.0876, 0.0649, 0.9072], ["B", 0.4916, 0.2215, 0.7048], ["O", 0.6239, 0.6142, 0.7421], ["B", 0.9626, 0.2847, 0.8562], ["Nd", 0.8289, 0.3772, 0.8011], ["Nd", 0.1088, 0.4273, 0.9207], ["O", 0.4789, 0.8685, 0.7912], ["O", 0.3749, 0.0891, 0.8252], ["O", 0.7716, 0.5616, 0.7881], ["Nd", 0.9696, 0.6614, 0.8587], ["O", 0.3035, 0.7663, 0.6788], ["O", 0.9384, 0.9256, 0.9621], ["O", 0.794, 0.598, 0.6922], ["O", 0.6667, 0.2927, 0.759], ["B", 0.2379, 0.608, 0.8738], ["O", 0.3053, 0.2042, 0.6438], ["O", 0.8151, 0.9763, 0.8633], ["Nd", 0.53, 0.3729, 0.9304], ["O", 0.2077, 0.824, 0.9608], ["O", 0.3231, 0.493, 0.7053], ["O", 0.7855, 0.7942, 0.9243], ["B", 0.2367, 0.2663, 0.9477], ["O", 0.8003, 0.6494, 0.6427], ["O", 0.2839, 0.6441, 0.8453], ["O", 0.8294, 0.3147, 0.6793], ["O", 0.1568, 0.825, 0.7573], ["O", 0.6382, 0.8702, 0.9624], ["O", 0.9741, 0.4843, 0.7608], ["B", 0.3617, 0.7943, 0.6521], ["B", 0.0484, 0.8882, 0.6504], ["B", 0.3323, 0.1927, 0.8201], ["O", 0.9844, 0.8039, 0.6751], ["B", 0.8236, 0.3673, 0.6524], ["O", 0.83, 0.6721, 0.9615], ["B", 0.8701, 0.2142, 0.6827], ["B", 0.7098, 0.6311, 0.7995]]}, "structure_after_r2scan": {"lattice_angstrom": [[9.567, 5.524, 0.0], [-9.567, 5.524, 0.0], [0.0, 0.0, 46.632]], "sites_fractional": [["Ga", 0.9948, 0.4987, 0.6024], ["Ga", 0.1637, 0.8371, 0.6019], ["Ga", 0.9995, 0.9987, 0.6014], ["Ga", 0.1656, 0.3342, 0.601], ["Ga", 0.3342, 0.6672, 0.5997], ["Ga", 0.333, 0.1671, 0.6017], ["Ga", 0.4998, 0.5028, 0.6027], ["Ga", 0.6719, 0.8441, 0.6039], ["Ga", 0.4939, 0.99, 0.6035], ["Ga", 0.6712, 0.3334, 0.6027], ["Ga", 0.8326, 0.6677, 0.604], ["Ga", 0.8321, 0.164, 0.5982], ["N", 0.1632, 0.6677, 0.5889], ["N", 0.3337, 0.0027, 0.5887], ["N", 0.1681, 0.1677, 0.5884], ["N", 0.3338, 0.4997, 0.5874], ["N", 0.5029, 0.8326, 0.5873], ["N", 0.5018, 0.3345, 0.5898], ["N", 0.6656, 0.6704, 0.5907], ["N", 0.8367, 0.9989, 0.5863], ["N", 0.6595, 0.1609, 0.5884], ["N", 0.8323, 0.503, 0.588], ["N", 0.9955, 0.8303, 0.5873], ["N", 0.0013, 0.3357, 0.5877], ["Ga", 0.1654, 0.6668, 0.5465], ["Ga", 0.3339, 0.0005, 0.5464], ["Ga", 0.1665, 0.1664, 0.5461], ["Ga", 0.3338, 0.5001, 0.5458], ["Ga", 0.5016, 0.8341, 0.5461], ["Ga", 0.5007, 0.3337, 0.5468], ["Ga", 0.6671, 0.668, 0.5474], ["Ga", 0.8335, 0.9987, 0.5455], ["Ga", 0.6644, 0.1654, 0.5464], ["Ga", 0.8335, 0.5012, 0.5464], ["Ga", 0.9987, 0.8322, 0.5462], ["Ga", 0.0008, 0.3344, 0.5458], ["N", 0.0, 0.5, 0.5323], ["N", 0.1667, 0.8333, 0.5323], ["N", 0.0, 0.0, 0.5323], ["N", 0.1667, 0.3333, 0.5323], ["N", 0.3333, 0.6667, 0.5323], ["N", 0.3333, 0.1667, 0.5323], ["N", 0.5, 0.5, 0.5323], ["N", 0.6667, 0.8333, 0.5323], ["N", 0.5, 0.0, 0.5323], ["N", 0.6667, 0.3333, 0.5323], ["N", 0.8333, 0.6667, 0.5323], ["N", 0.8333, 0.1667, 0.5323], ["Ga", 0.0, 0.5, 0.4903], ["Ga", 0.1667, 0.8333, 0.4903], ["Ga", 0.0, 0.0, 0.4903], ["Ga", 0.1667, 0.3333, 0.4903], ["Ga", 0.3333, 0.6667, 0.4903], ["Ga", 0.3333, 0.1667, 0.4903], ["Ga", 0.5, 0.5, 0.4903], ["Ga", 0.6667, 0.8333, 0.4903], ["Ga", 0.5, 0.0, 0.4903], ["Ga", 0.6667, 0.3333, 0.4903], ["Ga", 0.8333, 0.6667, 0.4903], ["Ga", 0.8333, 0.1667, 0.4903], ["N", 0.1667, 0.6667, 0.4766], ["N", 0.3333, 1.0, 0.4766], ["N", 0.1667, 0.1667, 0.4766], ["N", 0.3333, 0.5, 0.4766], ["N", 0.5, 0.8333, 0.4766], ["N", 0.5, 0.3333, 0.4766], ["N", 0.6667, 0.6667, 0.4766], ["N", 0.8333, 1.0, 0.4766], ["N", 0.6667, 0.1667, 0.4766], ["N", 0.8333, 0.5, 0.4766], ["N", 0.0, 0.8333, 0.4766], ["N", 1.0, 0.3333, 0.4766], ["Ga", 0.1667, 0.6667, 0.4346], ["Ga", 0.3333, 1.0, 0.4346], ["Ga", 0.1667, 0.1667, 0.4346], ["Ga", 0.3333, 0.5, 0.4346], ["Ga", 0.5, 0.8333, 0.4346], ["Ga", 0.5, 0.3333, 0.4346], ["Ga", 0.6667, 0.6667, 0.4346], ["Ga", 0.8333, 1.0, 0.4346], ["Ga", 0.6667, 0.1667, 0.4346], ["Ga", 0.8333, 0.5, 0.4346], ["Ga", 0.0, 0.8333, 0.4346], ["Ga", 1.0, 0.3333, 0.4346], ["N", 0.0, 0.5, 0.4209], ["N", 0.1667, 0.8333, 0.4209], ["N", 0.0, 0.0, 0.4209], ["N", 0.1667, 0.3333, 0.4209], ["N", 0.3333, 0.6667, 0.4209], ["N", 0.3333, 0.1667, 0.4209], ["N", 0.5, 0.5, 0.4209], ["N", 0.6667, 0.8333, 0.4209], ["N", 0.5, 0.0, 0.4209], ["N", 0.6667, 0.3333, 0.4209], ["N", 0.8333, 0.6667, 0.4209], ["N", 0.8333, 0.1667, 0.4209], ["Ga", 0.0, 0.5, 0.3789], ["Ga", 0.1667, 0.8333, 0.3789], ["Ga", 0.0, 0.0, 0.3789], ["Ga", 0.1667, 0.3333, 0.3789], ["Ga", 0.3333, 0.6667, 0.3789], ["Ga", 0.3333, 0.1667, 0.3789], ["Ga", 0.5, 0.5, 0.3789], ["Ga", 0.6667, 0.8333, 0.3789], ["Ga", 0.5, 0.0, 0.3789], ["Ga", 0.6667, 0.3333, 0.3789], ["Ga", 0.8333, 0.6667, 0.3789], ["Ga", 0.8333, 0.1667, 0.3789], ["N", 0.1667, 0.6667, 0.3652], ["N", 0.3333, 1.0, 0.3652], ["N", 0.1667, 0.1667, 0.3652], ["N", 0.3333, 0.5, 0.3652], ["N", 0.5, 0.8333, 0.3652], ["N", 0.5, 0.3333, 0.3652], ["N", 0.6667, 0.6667, 0.3652], ["N", 0.8333, 1.0, 0.3652], ["N", 0.6667, 0.1667, 0.3652], ["N", 0.8333, 0.5, 0.3652], ["N", 0.0, 0.8333, 0.3652], ["N", 1.0, 0.3333, 0.3652], ["H", 0.3333, 1.0, 0.3433], ["H", 0.1667, 0.1667, 0.3433], ["H", 0.3333, 0.5, 0.3433], ["H", 0.5, 0.8333, 0.3433], ["H", 0.6667, 0.6667, 0.3433], ["H", 0.6667, 0.1667, 0.3433], ["H", 0.8333, 0.5, 0.3433], ["H", 0.0, 0.8333, 0.3433], ["H", 1.0, 0.3333, 0.3433], ["Ga", 0.9974, 0.4978, 0.9998], ["Ga", 0.172, 0.8314, 0.9986], ["Ga", 0.9951, 0.9904, 0.0005], ["Ga", 0.1616, 0.3254, 0.9997], ["Ga", 0.3302, 0.6639, 0.9994], ["Ga", 0.3316, 0.1726, 0.9984], ["Ga", 0.5061, 0.5102, 0.9965], ["Ga", 0.664, 0.835, 0.0014], ["Ga", 0.5, 0.0033, 0.0016], ["Ga", 0.6753, 0.3357, 0.9985], ["Ga", 0.837, 0.6686, 0.0001], ["Ga", 0.8326, 0.1638, 0.0018], ["N", 0.1642, 0.6629, 0.0135], ["N", 0.3336, 0.0058, 0.0124], ["N", 0.1624, 0.1607, 0.0136], ["N", 0.3314, 0.496, 0.0119], ["N", 0.4941, 0.8311, 0.0145], ["N", 0.505, 0.338, 0.0107], ["N", 0.6699, 0.6713, 0.0136], ["N", 0.8334, 0.9981, 0.015], ["N", 0.669, 0.1702, 0.0148], ["N", 0.8346, 0.5018, 0.0139], ["N", 0.0074, 0.8315, 0.014], ["N", 0.9996, 0.3312, 0.0135], ["Ga", 0.1663, 0.6663, 0.0553], ["Ga", 0.3329, 0.001, 0.0551], ["Ga", 0.166, 0.1656, 0.0555], ["Ga", 0.3336, 0.4997, 0.0546], ["Ga", 0.4989, 0.8327, 0.0559], ["Ga", 0.5014, 0.3346, 0.0541], ["Ga", 0.6669, 0.6671, 0.0554], ["Ga", 0.8335, 0.9995, 0.0562], ["Ga", 0.6671, 0.1679, 0.0561], ["Ga", 0.8334, 0.5003, 0.0555], ["Ga", 0.0013, 0.8329, 0.0555], ["Ga", 0.0003, 0.3333, 0.0556], ["N", 0.0, 0.5, 0.0694], ["N", 0.1667, 0.8333, 0.0694], ["N", 0.0, 0.0, 0.0694], ["N", 0.1667, 0.3333, 0.0694], ["N", 0.3333, 0.6667, 0.0694], ["N", 0.3333, 0.1667, 0.0694], ["N", 0.5, 0.5, 0.0694], ["N", 0.6667, 0.8333, 0.0694], ["N", 0.5, 0.0, 0.0694], ["N", 0.6667, 0.3333, 0.0694], ["N", 0.8333, 0.6667, 0.0694], ["N", 0.8333, 0.1667, 0.0694], ["Ga", 0.0, 0.5, 0.1114], ["Ga", 0.1667, 0.8333, 0.1114], ["Ga", 0.0, 0.0, 0.1114], ["Ga", 0.1667, 0.3333, 0.1114], ["Ga", 0.3333, 0.6667, 0.1114], ["Ga", 0.3333, 0.1667, 0.1114], ["Ga", 0.5, 0.5, 0.1114], ["Ga", 0.6667, 0.8333, 0.1114], ["Ga", 0.5, 0.0, 0.1114], ["Ga", 0.6667, 0.3333, 0.1114], ["Ga", 0.8333, 0.6667, 0.1114], ["Ga", 0.8333, 0.1667, 0.1114], ["N", 0.1667, 0.6667, 0.1251], ["N", 0.3333, 1.0, 0.1251], ["N", 0.1667, 0.1667, 0.1251], ["N", 0.3333, 0.5, 0.1251], ["N", 0.5, 0.8333, 0.1251], ["N", 0.5, 0.3333, 0.1251], ["N", 0.6667, 0.6667, 0.1251], ["N", 0.8333, 1.0, 0.1251], ["N", 0.6667, 0.1667, 0.1251], ["N", 0.8333, 0.5, 0.1251], ["N", 0.0, 0.8333, 0.1251], ["N", 1.0, 0.3333, 0.1251], ["Ga", 0.1667, 0.6667, 0.1671], ["Ga", 0.3333, 1.0, 0.1671], ["Ga", 0.1667, 0.1667, 0.1671], ["Ga", 0.3333, 0.5, 0.1671], ["Ga", 0.5, 0.8333, 0.1671], ["Ga", 0.5, 0.3333, 0.1671], ["Ga", 0.6667, 0.6667, 0.1671], ["Ga", 0.8333, 1.0, 0.1671], ["Ga", 0.6667, 0.1667, 0.1671], ["Ga", 0.8333, 0.5, 0.1671], ["Ga", 0.0, 0.8333, 0.1671], ["Ga", 1.0, 0.3333, 0.1671], ["N", 0.0, 0.5, 0.1808], ["N", 0.1667, 0.8333, 0.1808], ["N", 0.0, 0.0, 0.1808], ["N", 0.1667, 0.3333, 0.1808], ["N", 0.3333, 0.6667, 0.1808], ["N", 0.3333, 0.1667, 0.1808], ["N", 0.5, 0.5, 0.1808], ["N", 0.6667, 0.8333, 0.1808], ["N", 0.5, 0.0, 0.1808], ["N", 0.6667, 0.3333, 0.1808], ["N", 0.8333, 0.6667, 0.1808], ["N", 0.8333, 0.1667, 0.1808], ["Ga", 0.0, 0.5, 0.2228], ["Ga", 0.1667, 0.8333, 0.2228], ["Ga", 0.0, 0.0, 0.2228], ["Ga", 0.1667, 0.3333, 0.2228], ["Ga", 0.3333, 0.6667, 0.2228], ["Ga", 0.3333, 0.1667, 0.2228], ["Ga", 0.5, 0.5, 0.2228], ["Ga", 0.6667, 0.8333, 0.2228], ["Ga", 0.5, 0.0, 0.2228], ["Ga", 0.6667, 0.3333, 0.2228], ["Ga", 0.8333, 0.6667, 0.2228], ["Ga", 0.8333, 0.1667, 0.2228], ["N", 0.1667, 0.6667, 0.2365], ["N", 0.3333, 1.0, 0.2365], ["N", 0.1667, 0.1667, 0.2365], ["N", 0.3333, 0.5, 0.2365], ["N", 0.5, 0.8333, 0.2365], ["N", 0.5, 0.3333, 0.2365], ["N", 0.6667, 0.6667, 0.2365], ["N", 0.8333, 1.0, 0.2365], ["N", 0.6667, 0.1667, 0.2365], ["N", 0.8333, 0.5, 0.2365], ["N", 0.0, 0.8333, 0.2365], ["N", 1.0, 0.3333, 0.2365], ["H", 0.3333, 1.0, 0.2584], ["H", 0.1667, 0.1667, 0.2584], ["H", 0.3333, 0.5, 0.2584], ["H", 0.5, 0.8333, 0.2584], ["H", 0.6667, 0.6667, 0.2584], ["H", 0.6667, 0.1667, 0.2584], ["H", 0.8333, 0.5, 0.2584], ["H", 0.0, 0.8333, 0.2584], ["H", 1.0, 0.3333, 0.2584], ["O", 0.059, 0.2645, 0.8347], ["O", 0.0063, 0.9802, 0.6402], ["B", 0.3049, 0.149, 0.6752], ["O", 0.4459, 0.8583, 0.7513], ["B", 0.2983, 0.7785, 0.9468], ["B", 0.864, 0.8053, 0.9493], ["O", 0.6232, 0.8155, 0.8577], ["O", 0.627, 0.0852, 0.8383], ["O", 0.1554, 0.9086, 0.873], ["O", 0.3287, 0.6701, 0.6388], ["B", 0.6712, 0.763, 0.7377], ["B", 0.5387, 0.8485, 0.769], ["O", 0.4241, 0.1505, 0.6865], ["B", 0.2342, 0.5883, 0.8233], ["Nd", 0.287, 0.8542, 0.7916], ["O", 0.8604, 0.3214, 0.9216], ["B", 0.8679, 0.1696, 0.7591], ["Nd", 0.2775, 0.997, 0.9145], ["O", 0.4903, 0.1804, 0.9043], ["B", 0.7128, 0.5586, 0.8807], ["Nd", 0.7544, 0.975, 0.8161], ["Nd", 0.9536, 0.0118, 0.7082], ["Nd", 0.3485, 0.9189, 0.7153], ["O", 0.6548, 0.8394, 0.7605], ["O", 0.3537, 0.8231, 0.9209], ["Nd", 0.9444, 0.6806, 0.7397], ["O", 0.9359, 0.8695, 0.7419], ["O", 0.1878, 0.0901, 0.6892], ["O", 0.3333, 0.3868, 0.7514], ["B", 0.768, 0.0302, 0.6524], ["B", 0.8707, 0.6909, 0.6707], ["O", 0.7944, 0.1192, 0.9626], ["O", 0.0378, 0.2791, 0.8846], ["Nd", 0.9101, 0.0573, 0.9229], ["O", 0.5628, 0.1564, 0.7233], ["O", 0.3065, 0.3588, 0.9232], ["O", 0.7905, 0.0689, 0.6815], ["B", 0.5665, 0.1572, 0.8275], ["Nd", 0.5395, 0.7179, 0.9232], ["O", 0.6941, 0.8066, 0.7099], ["O", 0.15, 0.8695, 0.6399], ["B", 0.6575, 0.0084, 0.9611], ["O", 0.1388, 0.2795, 0.9599], ["B", 0.3304, 0.3482, 0.6449], ["O", 0.976, 0.4593, 0.9607], ["O", 0.5444, 0.3628, 0.7148], ["O", 0.9746, 0.1535, 0.75], ["O", 0.8328, 0.7958, 0.8061], ["O", 0.6121, 0.5858, 0.8064], ["O", 0.5888, 0.5593, 0.8894], ["O", 0.9157, 0.3556, 0.8517], ["O", 0.6931, 0.8957, 0.6425], ["O", 0.347, 0.2294, 0.7921], ["O", 0.9669, 0.4616, 0.6419], ["Nd", 0.1623, 0.507, 0.6771], ["Nd", 0.1082, 0.1012, 0.8615], ["B", 0.6723, 0.208, 0.7442], ["O", 0.8371, 0.1482, 0.6362], ["Nd", 0.1486, 0.2693, 0.7875], ["O", 0.3435, 0.5887, 0.8917], ["Nd", 0.4873, 0.5878, 0.8457], ["O", 0.638, 0.2999, 0.8289], ["B", 0.7147, 0.9219, 0.8752], ["O", 0.094, 0.5828, 0.7163], ["O", 0.72, 0.3536, 0.9586], ["O", 0.4603, 0.4662, 0.6433], ["O", 0.3299, 0.2203, 0.8428], ["O", 0.171, 0.4549, 0.7463], ["B", 0.2849, 0.4496, 0.7336], ["O", 0.2101, 0.3506, 0.6406], ["O", 0.5434, 0.023, 0.963], ["B", 0.8468, 0.3747, 0.9469], ["O", 0.3197, 0.2069, 0.9584], ["O", 0.3124, 0.6687, 0.9593], ["O", 0.7103, 0.3391, 0.6407], ["O", 0.7999, 0.6434, 0.8603], ["B", 0.9809, 0.8881, 0.8072], ["O", 0.1341, 0.619, 0.8148], ["Nd", 0.5826, 0.5754, 0.6926], ["O", 0.2788, 0.5053, 0.8124], ["Nd", 0.5443, 0.4127, 0.7676], ["O", 0.0702, 0.8381, 0.8109], ["O", 0.4399, 0.9271, 0.6406], ["O", 0.6779, 0.954, 0.9011], ["Nd", 0.7011, 0.2401, 0.8812], ["O", 0.7308, 0.4573, 0.894], ["O", 0.1405, 0.6067, 0.8845], ["B", 0.0824, 0.5091, 0.7408], ["O", 0.7655, 0.1616, 0.7403], ["O", 0.8576, 0.1902, 0.7882], ["O", 0.0143, 0.0245, 0.81], ["O", 0.0144, 0.2659, 0.6917], ["O", 0.5274, 0.5517, 0.9584], ["O", 0.1143, 0.0779, 0.9104], ["B", 0.5169, 0.2352, 0.7078], ["O", 0.6369, 0.6254, 0.7424], ["B", 0.0038, 0.3029, 0.8567], ["Nd", 0.8585, 0.3965, 0.8024], ["Nd", 0.1306, 0.4435, 0.9207], ["O", 0.5211, 0.8571, 0.7979], ["O", 0.4254, 0.0914, 0.8173], ["O", 0.8069, 0.58, 0.7868], ["Nd", 0.0303, 0.7017, 0.8549], ["O", 0.3268, 0.772, 0.6807], ["O", 0.9494, 0.939, 0.9624], ["O", 0.8102, 0.6075, 0.6936], ["O", 0.675, 0.2917, 0.7652], ["B", 0.2667, 0.6299, 0.8757], ["O", 0.3275, 0.2168, 0.6468], ["O", 0.8502, 0.0042, 0.8655], ["Nd", 0.5437, 0.3859, 0.927], ["O", 0.2227, 0.8355, 0.96], ["O", 0.3353, 0.4988, 0.7066], ["O", 0.8002, 0.8092, 0.9248], ["B", 0.2518, 0.2752, 0.9461], ["O", 0.8139, 0.6577, 0.6436], ["O", 0.3165, 0.672, 0.8476], ["O", 0.8296, 0.3089, 0.6795], ["O", 0.1889, 0.8426, 0.75], ["O", 0.6438, 0.8752, 0.9626], ["O", 0.9869, 0.4902, 0.761], ["B", 0.3709, 0.7978, 0.6529], ["B", 0.0535, 0.8977, 0.6513], ["B", 0.3671, 0.1855, 0.8181], ["O", 0.9862, 0.8231, 0.6766], ["B", 0.832, 0.3677, 0.6532], ["O", 0.8478, 0.6857, 0.9612], ["B", 0.8823, 0.2193, 0.6841], ["B", 0.752, 0.6525, 0.8003]]}, "definitions": "The barrier for holes is the channel's valence edge less the insulator's, and that for electrons is the insulator's conduction edge less the channel's. By our own rule, the glass's valence edge passes over one filled level for every 20 anions, which in oxides usually puts it 0.2 to 0.7 eV under the highest, and with nitrogen can put it further. Its conduction edge passes over up to as many empty levels that are spread over fewer than ten atoms.", "run_times": ["r²SCAN and HSE06 on the channel's crystal in our DFT code (4 atoms): 11 s on 16 vCPUs (Intel Xeon).", "melt, quench and vibrations of the glass with PET-MAD, 6 runs (115 atoms): 2,165 to 6,519 s each on 4 vCPUs (AMD EPYC).", "r²SCAN relaxation of the glass in our DFT code, 6 runs (115 atoms): 483 to 1,051 s each on 16 vCPUs (Intel Xeon).", "levels of the glass in our DFT code, once with HSE06 and twice with dielectric-dependent PBE0, 6 runs (115 atoms): 318 to 450 s each on 16 vCPUs (Intel Xeon).", "melt and quench of the insulator on the channel with PET-MAD, 10 runs (297 atoms): 1,228 to 1,714 s each on 16 vCPUs (AMD EPYC).", "r²SCAN relaxation of the stack in our DFT code, 10 runs (387 atoms): 677 to 1,624 s each on 16 vCPUs (Intel Xeon)."]}